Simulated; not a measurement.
{"formula": "Zn2Ge2As3P", "space_group": "C2", "property": "point defect", "of": {"defect": "O on P's site"}, "method": {"name": "HSE06 supercell at one k-point, with the atoms held where r²SCAN left them after a search in PBEsol, and corrected for its size", "program": "VASP 6.6.1, with our DFT code for the band gap and the permittivities, and pydefect 0.10.1 for the correction", "known_error": "Twenty donors' levels were 0.13 eV from measured ones on average, but the eight deeper than 0.1 eV were 0.3 off and the worst 1.2."}, "notes": ["Charges from +1 to −3 were calculated, in a supercell of 48 atoms whose images lie 10.5 Å apart. There, at one mean-value k-point, away from Γ, VASP relaxed 15 defect structures with PBEsol, and then, with r²SCAN, the best at each charge that the defect held. A relaxation stops, often at its first step in the second functional, once it is predicted to gain under 4 meV more in the first or 8 meV in the second, and that gain is counted. One that runs out of steps may have up to 50 meV left. The size correction (after Kumagai and Oba) uses a static permittivity of 14.0 to 14.5 by axis.", "Only the nearest neighbours are listed, so longer bonds may be left out."], "caution": "Some of these results are doubtful; see the notes after them.", "structure": {"cell": {"a": 12.393, "b": 5.625, "c": 5.605, "beta": 116.63}, "sites": [["Zn", "4c", 0.1208, 0, 0.8612], ["Ge", "4c", 0.1236, 0.4862, 0.3786], ["As", "2a", 0, 0.7392, 0], ["As", "4c", 0.2499, 0.2404, 0.2488], ["P", "2b", 0, 0.2484, 0.5]], "relaxed_in": "r²SCAN", "starting_structure": "a calculated one from the Open Quantum Materials Database"}, "values": {"host_band_gap_eV": 1.35, "stable_charges": [1, 0, -1], "transition_levels": [{"charges": "+1/0", "above_valence_band_eV": 0.39, "below_conduction_band_eV": 0.96}, {"charges": "0/-1", "above_valence_band_eV": 0.59, "below_conduction_band_eV": 0.76}]}, "ground_state": {"method": "r²SCAN", "program": "our DFT code", "energy_above_hull_meV_per_atom": 3, "magnetic_order": "none"}, "notes_on_the_results": {"notes": ["VASP then ran HSE06 on four of the defect's structures and on the perfect cell, with the atoms held. Those are the states that were stable in r²SCAN or might become so, and the hybrid hasn't tested any other charge. The valence-band top is the perfect cell's highest level, moved by r²SCAN's step from its k-point to the true top, and the gap of 1.4 eV is HSE06's by our DFT code.", "As the Fermi level rises through the gap, the defect's charge goes from +1 to 0, then −1. (+1/0) lies 0.39 eV above the valence-band top and 0.96 eV below the conduction-band bottom. (0/−1) lies 0.59 eV above the valence-band top and 0.76 eV below the conduction-band bottom.", "Counting from the valence-band top, the study from r²SCAN's energies, in the same gap, has (+1/0) at 0.29 eV; (0/−1) at 0.57 eV.", "At a charge of +1, it has 2 Ge at 2.05 Å and 2 Zn at 2.25 to 2.28 Å, where P had 2 Ge at 2.35 Å and 2 Zn at 2.36 Å. At a charge of 0, with one unpaired electron and 38% of the atoms' spin on one Ge, it has 1 Ge at 1.86 Å and 2 Zn at 2.04 Å, where P had 2 Ge at 2.35 Å and 2 Zn at 2.36 Å, and lies 0.6 Å off the site. At a charge of −1, it has 1 Ge at 1.85 Å and 2 Zn at 2.03 Å, where P had 2 Ge at 2.35 Å and 2 Zn at 2.36 Å, and lies 0.8 Å off the site.", "The charge 0 is stable by only 0.10 eV, which is within this method's error, so it may not be stable at all.", "The remaining notes are on the crystal's structure and ground state.", "At its size, the gap in r²SCAN is typically 20 to 40% too narrow, by our tests, and can be under half the real one."]}, "run_times": {"this_property": ["Our DFT code, r²SCAN single point (8 atoms, 48 k-points): 7 s on 4 vCPUs (AMD EPYC).", "Our DFT code, HSE06 single point with band energies (8 atoms, 5×5×5 k-mesh, bands at 3 k-points): 2.2 min on 16 vCPUs (AMD EPYC).", "Our DFT code, r²SCAN single point with band energies (8 atoms, 5×5×5 k-mesh, bands at 4 k-points): 10 s on 4 vCPUs (AMD EPYC).", "Our DFT code, r²SCAN DFPT Γ-point phonons, permittivity and Born charges with their ground state (8 atoms, 128 k-points, 432-point k-mesh for the density and further k-points of its own for the field's response): 2.5 min on 16 vCPUs (AMD EPYC).", "pydefect, finite-size charge corrections, 19 runs: 2 to 3 s each on 4 vCPUs, summing to 44 s.", "Its runs, timed or not, include those on the perfect crystal, and the semilocal search for the defect's structures."]}}